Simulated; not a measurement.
{"formula": "Cs4Cl3F", "space_group": "Cmmm", "property": "refractive index and optical absorption", "method": {"name": "r²SCAN+rVV10 by independent particles, moved to HSE06's gap, without excitons, local fields, phonons or spin–orbit coupling", "program": "dft", "known_error": "In our tests on 54 crystals with direct gaps over 1.2 eV, it missed the refractive index measured below the gap by 3% on average, while Abbe numbers were about a quarter too high, and absorption near the edge was often only half the measured."}, "notes": ["The onsets rest on HSE06's gap, which is too narrow in such halides, and leave out excitons, which lower a real edge and so take back part of that error. In our tests on five, that gap lay from 1.5 eV under the measured edge of absorption to 0.3 above it.", "The remaining notes are on the crystal's structure and ground state.", "The gap of a halide in r²SCAN+rVV10 is typically 25 to 35% too narrow, by our tests."], "values": {"refractive_index_at_long_wavelengths": 1.58, "electronic_permittivity": 2.49, "refractive_index_at_589_nm": 1.59, "refractive_index_at_589_nm_by_polarisation": {"along a": 1.6, "along b": 1.59, "along c": 1.59}, "birefringence_at_long_wavelengths": 0.004, "birefringence_at_589_nm": 0.004, "abbe_number": 51, "onset_of_direct_absorption_at_1_per_μm_eV": 6.28, "onset_above_band_gap_eV": 0.14, "onset_of_direct_absorption_at_10_per_μm_eV": 6.82, "direct_absorption_at_589_nm_per_μm": 0, "efficiency_of_an_ideal_solar_cell_0.5_μm_thick_by_direct_absorption_percent": 0.0}, "structure": {"cell": {"a": 9.477, "b": 13.373, "c": 4.729}, "sites": [["Cs", "4g", 0.2253, 0, 0], ["Cs", "4j", 0, 0.2299, 0.5], ["Cl", "2c", 0.5, 0, 0.5], ["Cl", "4e", 0.25, 0.25, 0], ["F", "2d", 0, 0, 0.5]], "relaxed_in": "r²SCAN+rVV10", "starting_structure": "a calculated one from the Alexandria database"}, "ground_state": {"method": "r²SCAN+rVV10", "program": "dft", "energy_above_hull_meV_per_atom": 66, "magnetic_order": "none"}, "notes_on_the_results": {"notes": ["Every transition is moved up by 0.82 eV, which makes the least direct gap 6.14 eV, as in HSE06. That is also its band gap.", "The transition across r²SCAN+rVV10's least direct gap, at Γ, is weak: its Kane energy 2|p|²/m is 0.63 eV, as a mean over polarisations (0.00 along a, 0.00 along b and 1.9 along c). The first transition at that point whose mean Kane energy is 1 eV or more lies 0.12 eV higher.", "Some polarisation reaches 1 per μm at 6.22 eV, and at 6.32 eV all of them do, a spread of 0.10 eV. By axis, it is first reached at 6.32 eV along a, 6.27 eV along b and 6.22 eV along c.", "Up to 13 eV, the mean ε₂, smoothed by 0.1 eV, has peaks of 2.3 at 8.5 eV, 3.3 at 10.1 eV and 2.1 at 11.7 eV.", "The remaining notes are on the crystal's structure and ground state.", "Another structure of this formula, one from Alexandria in space group P2/c, lies 6 meV per atom below the crystal."]}, "run_times": {"this_property": ["HSE06 single point with band energies (8 atoms, 16 k-points, bands at 1 k-point): 7 s on 16 vCPUs (Intel Xeon).", "r²SCAN+rVV10 single point with independent-particle optics (8 atoms, 54 k-points, 83 bands, k·p interpolation between the k-points): 43 s on 4 vCPUs (Intel Xeon).", "r²SCAN+rVV10 single point with independent-particle optics (8 atoms, 54 k-points, 1 k-point for the optics, 28 empty bands): 29 s on 4 vCPUs (Intel Xeon).", "Together these used 6.7 vCPU-minutes."]}}